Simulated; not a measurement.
{"formula": "Sc8Sb", "space_group": "I4/mmm", "property": "a calculation that gave no result", "of": {"calculation": "magnetocrystalline anisotropy", "settings": {"functional": "r2SCAN", "self-consistent": false}}, "method": {"name": "magnetocrystalline anisotropy, for the crystal as relaxed in r²SCAN", "program": "dft"}, "caution": "The crystal's structure or ground state is in some doubt; see the notes after the results.", "structure": {"cell": {"a": 9.873, "c": 4.437}, "sites": [["Sc", "8h", 0.3394, 0.3394, 0], ["Sc", "8i", 0.3298, 0, 0], ["Sb", "2a", 0, 0, 0]], "relaxed_in": "r²SCAN", "starting_structure": "a calculated one from the Alexandria database"}, "ground_state": {"method": "r²SCAN", "program": "dft", "energy_above_hull_meV_per_atom": 96, "magnetic_order": "antiferromagnetic", "kind_of_order_is_decided_in_this_method": false}, "notes_on_the_results": {"notes": ["The anisotropy is not settled, since the spins' response to spin–orbit coupling could not be solved.", "The remaining notes are on the crystal's structure and ground state.", "The magnetic order is undecided, since the lowest states are too close to rank with confidence. DFT often gives a metal weak moments that the real one lacks, so this one's may not be real."]}, "run_times": {"this_calculation": ["r²SCAN single point with force-theorem magnetic anisotropy, stopped by an error (18 atoms, 108 k-points, spin-polarised): 2.1 min on 16 vCPUs (Intel Xeon)."]}}